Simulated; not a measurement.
{"formula": "CaSn2S4", "space_group": "Pnma", "property": "phonon spectrum", "method": {"name": "harmonic phonons by finite displacements in r²SCAN+rVV10", "program": "Our DFT code for the forces and phonopy 4.13 for the interpolation, with our own scripts for the force constants and sums", "known_error": "In our tests of r²SCAN, 11 of 136 crystals with a measured structure had an imaginary mode, and in 7 crystals whose lowest mode was at 20i to 73i cm⁻¹, VASP's lay within 9 cm⁻¹ of it."}, "notes": ["The force constants are from frozen waves at 8 distinct wavevectors, on a superlattice that is at least 13 Å across.", "The LO–TO splitting is from Born charges and ε∞ found by perturbation theory in our DFT code with r²SCAN.", "The optical frequencies at Γ are without the shift of the longitudinal modes.", "The zone's boundary is listed only where a wave doubles the cell.", "The dispersion's lines are in the reciprocal axes of the conventional cell, and run from Γ up to the wave that doubles the primitive cell. A point with * is interpolated, which is least sure for the lowest branches, and can make a real mode imaginary. At ζ = 0 the longitudinal modes have their shift for that direction.", "A negative frequency is an imaginary one.", "Wavevectors q are in the reciprocal axes of the conventional cell.", "The values leave out spin–orbit coupling.", "The remaining notes are on the crystal's structure and ground state.", "The gap in r²SCAN+rVV10 is typically 20 to 30% too narrow, by our tests."], "caution": "Some of these results are doubtful; see the notes after them.", "structure": {"cell": {"a": 13.993, "b": 8.152, "c": 6.644}, "sites": [["Ca", "4c", 0.2277, 0.25, 0.488], ["Sn", "4a", 0, 0, 0], ["Sn", "4c", 0.4026, 0.25, 0.9151], ["S", "4c", 0.0626, 0.25, 0.7213], ["S", "4c", 0.4027, 0.25, 0.2725], ["S", "8d", 0.1734, 0.5225, 0.247]], "relaxed_in": "r²SCAN+rVV10", "starting_structure": "a calculated one from the Open Quantum Materials Database"}, "values": {"has_imaginary_modes": true, "most_imaginary_frequency_cm-1": -16, "most_imaginary_at": "q = (1/2, 0, 1/2)", "highest_frequency_cm-1": 387, "optical_frequencies_at_gamma_cm-1": [24, 33, 34, 41, 42, 43, 50, 59, 66, 68, 68, 70, 70, 71, 73, 75, 79, 89, 89, 89, 101, 102, 103, 104, 105, 108, 110, 128, 129, 130, 130, 135, 136, 138, 143, 145, 151, 157, 159, 160, 167, 170, 170, 170, 176, 188, 188, 189, 190, 194, 196, 198, 199, 212, 214, 217, 220, 225, 231, 231, 236, 238, 239, 248, 257, 329, 330, 334, 335, 336, 336, 337, 341, 343, 344, 346, 347, 349, 359, 368, 371], "highest_longitudinal_frequency_at_gamma_cm-1": 387, "frequencies_at_zone_boundary_cm-1": {"q = (1/2, 0, 1/2)": [-16, -16, 35, 35, 40, 40, 42, 42, 56, 56, 61, 61, 61, 61, 64, 64, 71, 71, 81, 81, 86, 86, 96, 96, 105, 105, 116, 116, 123, 123, 125, 125, 130, 130, 136, 136, 142, 142, 151, 151, 155, 155, 155, 155, 163, 163, 164, 164, 185, 185, 188, 188, 189, 189, 200, 200, 217, 217, 217, 217, 224, 224, 239, 239, 249, 249, 259, 259, 332, 332, 332, 332, 339, 339, 342, 342, 343, 343, 347, 347, 356, 356, 383, 383], "q = (0, 0, 1/2)": [-16, -16, 37, 37, 38, 38, 49, 49, 50, 50, 61, 61, 61, 61, 63, 63, 72, 72, 84, 84, 86, 86, 100, 100, 102, 102, 114, 114, 121, 121, 123, 123, 135, 135, 138, 138, 147, 147, 149, 149, 150, 150, 157, 157, 164, 164, 165, 165, 177, 177, 189, 189, 190, 190, 201, 201, 216, 216, 219, 219, 225, 225, 240, 240, 245, 245, 260, 260, 332, 332, 332, 332, 338, 338, 341, 341, 344, 344, 347, 347, 356, 356, 383, 383], "q = (1/2, 0, 0)": [23, 23, 27, 27, 32, 32, 38, 38, 44, 44, 61, 61, 66, 66, 70, 70, 74, 74, 79, 79, 86, 86, 95, 95, 103, 103, 104, 104, 107, 107, 130, 130, 131, 131, 133, 133, 147, 147, 153, 153, 157, 157, 164, 164, 170, 170, 176, 176, 177, 177, 194, 194, 201, 201, 205, 205, 207, 207, 225, 225, 229, 229, 237, 237, 242, 242, 255, 255, 329, 329, 335, 335, 336, 336, 340, 340, 345, 345, 346, 346, 361, 361, 370, 370], "q = (1/2, 1/2, 0)": [35, 35, 35, 35, 42, 42, 42, 42, 57, 57, 57, 57, 74, 74, 74, 74, 84, 84, 84, 84, 96, 96, 96, 96, 107, 107, 107, 107, 121, 121, 121, 121, 131, 131, 131, 131, 148, 148, 148, 148, 153, 153, 153, 153, 169, 169, 169, 169, 180, 180, 180, 180, 204, 204, 204, 204, 221, 221, 221, 221, 232, 232, 232, 232, 243, 243, 243, 243, 333, 333, 333, 333, 342, 342, 342, 342, 352, 352, 352, 352, 357, 357, 357, 357], "q = (1/2, 1/2, 1/2)": [36, 36, 36, 36, 55, 55, 55, 55, 60, 60, 60, 60, 69, 69, 69, 69, 80, 80, 80, 80, 95, 95, 95, 95, 102, 102, 102, 102, 117, 117, 117, 117, 127, 127, 127, 127, 148, 148, 148, 148, 150, 150, 150, 150, 173, 173, 173, 173, 181, 181, 181, 181, 205, 205, 205, 205, 215, 215, 215, 215, 232, 232, 232, 232, 248, 248, 248, 248, 336, 336, 336, 336, 341, 341, 341, 341, 346, 346, 346, 346, 364, 364, 364, 364], "q = (0, 1/2, 0)": [37, 37, 38, 38, 43, 43, 45, 45, 49, 49, 60, 60, 71, 71, 72, 72, 84, 84, 89, 89, 93, 93, 100, 100, 108, 108, 109, 109, 112, 112, 126, 126, 127, 127, 136, 136, 142, 142, 147, 147, 154, 154, 162, 162, 166, 166, 171, 171, 178, 178, 182, 182, 198, 198, 203, 203, 221, 221, 223, 223, 233, 233, 235, 235, 241, 241, 242, 242, 333, 333, 334, 334, 342, 342, 343, 343, 352, 352, 352, 352, 356, 356, 357, 357], "q = (0, 1/2, 1/2)": [42, 42, 42, 42, 50, 50, 56, 56, 58, 58, 61, 61, 66, 66, 67, 67, 76, 76, 89, 89, 95, 95, 97, 97, 99, 99, 102, 102, 112, 112, 118, 118, 122, 122, 133, 133, 143, 143, 149, 149, 154, 154, 154, 154, 171, 171, 172, 172, 179, 179, 185, 185, 197, 197, 215, 215, 215, 215, 216, 216, 227, 227, 233, 233, 242, 242, 252, 252, 336, 336, 336, 336, 339, 339, 343, 343, 345, 345, 346, 346, 362, 362, 366, 366]}, "dispersion_cm-1": {"(ζ, 0, 0)": {"ζ = 0": [0, 0, 0, 24, 33, 34, 41, 42, 43, 50, 59, 66, 68, 68, 70, 71, 72, 73, 75, 79, 89, 89, 89, 101, 102, 103, 105, 106, 110, 114, 129, 130, 130, 133, 135, 136, 138, 143, 145, 151, 157, 160, 160, 167, 170, 170, 176, 179, 188, 188, 189, 190, 195, 198, 199, 208, 212, 214, 220, 224, 225, 231, 236, 238, 239, 248, 252, 257, 329, 330, 334, 335, 336, 336, 340, 341, 344, 345, 345, 349, 359, 364, 368, 371], "ζ = 1/4*": [12, 14, 23, 26, 33, 33, 38, 38, 41, 55, 60, 63, 65, 68, 71, 71, 71, 75, 78, 78, 87, 88, 90, 102, 103, 104, 104, 104, 108, 109, 130, 130, 131, 132, 133, 135, 142, 146, 150, 151, 157, 159, 159, 166, 172, 172, 173, 179, 179, 184, 191, 197, 197, 199, 201, 207, 210, 211, 224, 225, 227, 230, 235, 239, 240, 246, 253, 257, 329, 330, 334, 335, 336, 336, 340, 341, 345, 345, 345, 348, 359, 363, 369, 370], "ζ = 1/2": [23, 23, 27, 27, 32, 32, 38, 38, 44, 44, 61, 61, 66, 66, 70, 70, 74, 74, 79, 79, 86, 86, 95, 95, 103, 103, 104, 104, 107, 107, 130, 130, 131, 131, 133, 133, 147, 147, 153, 153, 157, 157, 164, 164, 170, 170, 176, 176, 177, 177, 194, 194, 201, 201, 205, 205, 207, 207, 225, 225, 229, 229, 237, 237, 242, 242, 255, 255, 329, 329, 335, 335, 336, 336, 340, 340, 345, 345, 346, 346, 361, 361, 370, 370]}, "(0, ζ, 0)": {"ζ = 0": [0, 0, 0, 24, 34, 34, 41, 42, 43, 50, 59, 68, 68, 70, 70, 70, 71, 73, 75, 79, 89, 89, 91, 101, 102, 103, 104, 108, 110, 122, 128, 129, 130, 130, 135, 138, 143, 145, 151, 157, 159, 160, 167, 170, 170, 170, 170, 176, 188, 188, 189, 190, 195, 196, 198, 199, 212, 214, 217, 220, 231, 231, 236, 238, 239, 241, 248, 257, 330, 334, 335, 336, 336, 337, 341, 343, 344, 345, 347, 349, 355, 359, 368, 371], "ζ = 1/4*": [20, 21, 32, 37, 40, 42, 43, 46, 47, 50, 52, 63, 67, 73, 74, 74, 75, 79, 81, 81, 87, 97, 98, 100, 100, 103, 107, 110, 113, 117, 122, 127, 130, 135, 136, 139, 140, 142, 148, 151, 155, 161, 164, 168, 169, 170, 171, 173, 175, 184, 185, 186, 198, 199, 203, 203, 210, 218, 219, 225, 231, 233, 236, 238, 239, 242, 245, 250, 331, 333, 334, 334, 339, 343, 343, 344, 345, 348, 349, 349, 354, 357, 365, 366], "ζ = 1/2": [37, 37, 38, 38, 43, 43, 45, 45, 49, 49, 60, 60, 71, 71, 72, 72, 84, 84, 89, 89, 93, 93, 100, 100, 108, 108, 109, 109, 112, 112, 126, 126, 127, 127, 136, 136, 142, 142, 147, 147, 154, 154, 162, 162, 166, 166, 171, 171, 178, 178, 182, 182, 198, 198, 203, 203, 221, 221, 223, 223, 233, 233, 235, 235, 241, 241, 242, 242, 333, 333, 334, 334, 342, 342, 343, 343, 352, 352, 352, 352, 356, 356, 357, 357]}, "(0, 0, ζ)": {"ζ = 0": [0, 0, 0, 24, 33, 34, 41, 42, 43, 50, 61, 66, 68, 68, 70, 70, 71, 73, 76, 79, 89, 89, 89, 101, 102, 104, 105, 108, 110, 113, 128, 129, 130, 135, 136, 138, 138, 145, 145, 151, 157, 159, 160, 170, 170, 170, 176, 176, 188, 189, 190, 195, 196, 197, 198, 199, 212, 217, 218, 220, 225, 231, 231, 236, 239, 248, 257, 262, 329, 330, 334, 335, 336, 336, 337, 343, 344, 344, 347, 349, 354, 368, 371, 387], "ζ = 1/4*": [14, 16, 29, 33, 36, 38, 43, 46, 47, 53, 54, 54, 64, 66, 68, 71, 75, 75, 76, 82, 84, 88, 92, 94, 108, 108, 109, 111, 120, 124, 125, 125, 126, 132, 138, 138, 142, 144, 150, 151, 154, 154, 160, 160, 163, 163, 171, 173, 175, 183, 187, 189, 195, 197, 204, 205, 206, 216, 221, 224, 225, 230, 232, 240, 244, 247, 259, 260, 330, 331, 333, 335, 336, 337, 338, 342, 343, 347, 347, 350, 352, 364, 375, 387], "ζ = 1/2": [-16, -16, 37, 37, 38, 38, 49, 49, 50, 50, 61, 61, 61, 61, 63, 63, 72, 72, 84, 84, 86, 86, 100, 100, 102, 102, 114, 114, 121, 121, 123, 123, 135, 135, 138, 138, 147, 147, 149, 149, 150, 150, 157, 157, 164, 164, 165, 165, 177, 177, 189, 189, 190, 190, 201, 201, 216, 216, 219, 219, 225, 225, 240, 240, 245, 245, 260, 260, 332, 332, 332, 332, 338, 338, 341, 341, 344, 344, 347, 347, 356, 356, 383, 383]}}, "density_of_states": {"bin_width_cm-1": 20, "percent_of_modes": [1, 5, 8, 8, 8, 7, 7, 9, 7, 5, 5, 7, 5, 0, 0, 0, 7, 9, 3, 0], "percent_imaginary": 0.1}, "mean_frequency_cm-1": null, "zero_point_energy_meV_per_atom": null, "vibrational_entropy_J_per_K_mol_atoms": null, "isochoric_heat_capacity_J_per_K_mol_atoms": null}, "ground_state": {"method": "r²SCAN+rVV10", "program": "our DFT code", "energy_above_hull_meV_per_atom": 79, "magnetic_order": "none"}, "notes_on_the_results": {"notes": ["There are imaginary modes at 2 of the 8 wavevectors that were calculated. The lowest calculated mode is 16i cm⁻¹ at q = (1/2, 0, 1/2). It has 51% of its kinetic energy on Sn and 48% on S. S moves furthest. So the crystal would probably distort at 0 K, unless zero-point motion prevents it. Heat can make such a structure stable, which harmonic phonons can't show.", "The sums over the modes don't count as values, since they need every mode to be real. With every imaginary mode, which is 0.1% of all, taken as a real one of the same size, the sums over the zone give a mean frequency of 175 cm⁻¹, a zero-point energy of 32.5 meV per atom, and at 298 K an entropy of 35.3 and a heat capacity of 23.1 J/(K·mol of atoms). The lowest gap in the spectrum runs from 262 to 329 cm⁻¹."]}, "run_times": {"this_property": ["Our DFT code, r²SCAN+rVV10 single point, 113 runs: from 11 s (28 atoms, 32 k-points) to 1.9 min (56 atoms, 16 k-points) on 16 vCPUs, summing to 96 min.", "Our DFT code, r²SCAN DFPT permittivity and Born charges with their ground state (28 atoms, 24 k-points, further k-points of its own for the field's response): 2.1 min on 16 vCPUs (Intel Xeon).", "phonopy, phonon spectrum and thermal properties from given force constants (28 atoms): 5 s on 4 vCPUs (AMD EPYC).", "phonopy, phonon density of states from given force constants (28 atoms): 3 s on 4 vCPUs (AMD EPYC).", "phonopy, phonon dispersion from given force constants (28 atoms): 2 s on 4 vCPUs (AMD EPYC).", "Together these used 26 vCPU-hours."]}}